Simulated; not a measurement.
{"formula": "Ba3La2MoO9", "space_group": "P-3m1", "property": "band gap under pressure", "method": {"name": "r²SCAN, from cells of slightly less and more volume with the shape and atoms relaxed, at 0 K", "program": "dft", "known_error": "In our tests of r²SCAN on nine mostly stiff crystals without moments, the gap's dE/d ln V was on average 1.0 eV from the measured one and its dE/dP 7 meV per GPa, though a soft crystal's error per GPa can be many times that."}, "notes": ["The remaining notes are on the crystal's structure and ground state.", "The gap in r²SCAN is typically 20 to 30% too narrow, by our tests."], "caution": "Some of these results are doubtful; see the notes after them.", "values": {"gap_slope_with_pressure_meV_per_GPa": -26.1, "gap_slope_with_log_volume_eV": 2.96, "least_direct_gap_slope_with_log_volume_eV": 2.53, "hydrostatic_bulk_modulus_GPa": 113}, "structure": {"cell": {"a": 6.303, "c": 7.527}, "sites": [["Ba", "1a", 0, 0, 0], ["Ba", "2d", "1/3", "2/3", 0.2968], ["La", "2d", "1/3", "2/3", 0.8124], ["Mo", "1b", 0, 0, 0.5], ["O", "3e", 0.5, 0, 0], ["O", "6i", 0.1433, 0.8567, 0.6482]], "relaxed_in": "r²SCAN", "starting_structure": "a guess, made by putting other elements into another crystal's structure, and relaxing or resizing it with learned potentials"}, "ground_state": {"method": "r²SCAN", "program": "dft", "energy_above_hull_meV_per_atom": 94, "band_gap_eV": 2.41, "magnetic_order": "none"}, "notes_on_the_results": {"notes": ["With 2% less and more volume (steps of 0.02 in ln V), and the shape and atoms relaxed, the pressure changes by +2.37 and −2.17 GPa, which is a bulk modulus of 113 GPa. Each 1% of volume changes a by 0.32% and c by 0.36%.", "The r²SCAN gap changes by −61 meV when squeezed and by +58 meV when stretched, so dE/d ln V is 2.96 eV and dE/dP is −26.1 meV per GPa.", "The least direct gap changes by −51 meV when squeezed and by +51 meV when stretched, so its dE/d ln V is 2.53 eV and its dE/dP is −22.3 meV per GPa.", "A small strain leads to a lower energy, so the structure may be unstable, and these results are for it with its symmetry kept."]}, "run_times": {"this_property": ["r²SCAN relaxation in a fixed cell, 5 runs (15 atoms, 144 k-points): from 7 s (1 step) to 17 s (5 steps) on 16 vCPUs, summing to 55 s.", "r²SCAN single point with band energies, 3 runs (15 atoms, 36 k-points, bands at 37 k-points): 14 to 18 s each on 4 vCPUs (Intel Xeon), summing to 49 s.", "Together these used 18 vCPU-minutes."]}}